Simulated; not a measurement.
{"formula": "ScOCl", "space_group": "Pmmn", "property": "point defect", "of": {"defect": "Sm on Sc's site"}, "method": {"name": "HSE06 supercell at one k-point, with the atoms held where r²SCAN+rVV10 left them after a search in PBEsol, and corrected for its size, with the 4f electrons of Sm held in the core, as many as Sm³⁺ has", "program": "VASP 6.6.1, with our DFT code for the band gap and the permittivities, and pydefect 0.10.1 for the correction", "known_error": "This sort of defect wasn't checked systematically, but donors' levels deeper than 0.1 eV were 0.3 eV from measured ones on average, and anion vacancies' 0.5 eV; any level at which the 4f shell of Sm gains or loses an electron is missing, and so is any charge that needs one."}, "notes": ["Charges from +2 to −2 were calculated, in a supercell of 48 atoms whose images lie 10.5 Å apart. There, at one mean-value k-point, away from Γ, VASP relaxed 16 defect structures with PBEsol, and then, with r²SCAN+rVV10, the best at each charge that the defect held. A relaxation stops, often at its first step in the second functional, once it is predicted to gain under 4 meV more in the first or 8 meV in the second, and that gain is counted. One that runs out of steps may have up to 50 meV left. The size correction (after Kumagai and Oba) uses a static permittivity of 4.5 to 12.5 by axis.", "An electron that might trap itself beside it wasn't sought.", "The remaining notes are on the crystal's structure and ground state.", "The gap in r²SCAN+rVV10 is typically 20 to 30% too narrow, by our tests."], "caution": "Some of these results are doubtful; see the notes after them.", "structure": {"origin_choice": 2, "cell": {"a": 3.46, "b": 3.941, "c": 8.097}, "sites": [["Sc", "2a", 0.25, 0.25, 0.1162], ["O", "2b", 0.25, 0.75, 0.0384], ["Cl", "2b", 0.25, 0.75, 0.6606]], "relaxed_in": "r²SCAN+rVV10", "starting_structure": "a calculated one from the Materials Cloud three-dimensional crystals database, as copied in the data set Massive Atomic Diversity"}, "values": {"stable_charges": null, "transition_levels": null}, "ground_state": {"method": "r²SCAN+rVV10", "program": "our DFT code", "energy_above_hull_meV_per_atom": 18, "magnetic_order": "none"}, "notes_on_the_results": {"notes": ["VASP then ran HSE06 on two of the defect's structures and on the perfect cell, with the atoms held. Those are the states that were stable in r²SCAN or might become so, and the hybrid hasn't tested any other charge. The valence-band top is the perfect cell's highest level, moved by r²SCAN's step from its k-point to the true top, and the gap of 6.0 eV is HSE06's by our DFT code.", "Its levels in HSE06 aren't settled, since the study in r²SCAN, with self-interaction taken out, traps a hole on it, and the hybrid binds it less than that study does, and by under 0.6 eV if at all, on a structure from that study.", "Counting from the valence-band top, the study from r²SCAN+rVV10's energies, in the same gap, has (+1/0) at 0.53 eV. That study's energy at a charge of +1 isn't plain r²SCAN's, whose self-interaction tends to spread a carrier. The trapped hole's energy is taken from its orbital, as calculated in the same structure without that carrier. Not all of that study's levels are settled.", "These further numbers aren't settled. By HSE06's own states, at +1 and 0, (+1/0) lies 0.12 eV inside the valence band, and the charge is 0 throughout the gap.", "The remaining notes are on the crystal's structure and ground state.", "The crystal lies 18 meV per atom above another structure of this formula, one built by analogy with a form of YOCl, in space group R-3m."]}, "run_times": {"this_property": ["Our DFT code, r²SCAN single point, 2 runs (6 atoms): 5 s (80 k-points) and 8 s (336 k-points) on 4 vCPUs (AMD EPYC).", "Our DFT code, r²SCAN single point with band energies, 2 runs (6 atoms, 80 k-points): 5 s (bands at 4 k-points) and 9 s (bands at 127 k-points) on 4 vCPUs (AMD EPYC).", "Our DFT code, HSE06 single point with band energies (6 atoms, 64 k-points, bands at 3 k-points): 24 s on 16 vCPUs (Intel Xeon).", "Our DFT code, r²SCAN single point with band energies (6 atoms, 216 k-points, bands at 4 k-points): 6 s on 4 vCPUs (Intel Xeon).", "Our DFT code, r²SCAN DFPT Γ-point phonons, permittivity and Born charges with their ground state (6 atoms, 80 k-points, further k-points of its own for the field's response): 29 s on 4 vCPUs (Intel Xeon).", "pydefect, finite-size charge corrections, 21 runs: 2 to 3 s each on 4 vCPUs, summing to 45 s.", "Its runs, timed or not, include those on the perfect crystal, and the semilocal search for the defect's structures."]}}